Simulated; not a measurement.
{"formula": "Nb4Cr3Ru", "space_group": "Pmmm", "property": "orbital make-up of the electronic states", "method": {"name": "r²SCAN, with Löwdin's projections of the states", "program": "our DFT code", "known_error": "In our tests on 61 crystals, our DFT code and VASP agreed within 0.05 eV on a centre and 1 point on a share nine times in ten, but another choice of orbitals often changes a share by 10 to 60% of itself, and typically moves a centre by 0.1 eV, or by 0.3 for an early metal's d and 0.7 for a metal's p."}, "notes": ["Our DFT code projects the states on free atoms' orbitals, made orthogonal by Löwdin's method, and our own script averages over energy, so counts and shares are approximate.", "A shell's centre is the mean energy of the middle 80% of its filled states, over all its element's atoms, and its marks are the means around their 10% and 90% points. Its count includes its share of the bonds, so a formally empty shell has one too.", "Energies are from the Fermi level, and states are counted down to −12 eV, or −17 for Nb 4d and Cr 3d. A shell may have gaps between its marks, so its centre is a mean and needn't be a level. Weight in a distant band can pull a mark far out, and the centre too.", "Densities of states are of both spins, and are converged to about 5%, except beside narrow peaks and in dips. Those at the Fermi level are averaged over about 0.1 eV, so beside a steep edge they take in its tail.", "The rest of the states lies in shells that aren't named, such as most elements' outer s, or in no orbital, as between the atoms. Most metals' empty p shells aren't projected on, so their neighbours' counts and shares take in part of that weight.", "The remaining notes are on the crystal's structure and ground state.", "r²SCAN puts the magnetic metals Cr, Fe and Co too low in energy beside many of their compounds, so one that has been made can seem unstable, most of all where that element is among its competing phases.", "r²SCAN can give a metal moments that are too large, or that the real one lacks, and can choose the wrong order."], "structure": {"cell": {"a": 3.11, "b": 4.438, "c": 8.747}, "sites": [["Nb", "1a", 0, 0, 0], ["Nb", "1c", 0, 0, 0.5], ["Nb", "2r", 0, 0.5, 0.244], ["Cr", "1f", 0.5, 0.5, 0], ["Cr", "2s", 0.5, 0, 0.2503], ["Ru", "1h", 0.5, 0.5, 0.5]], "relaxed_in": "r²SCAN", "starting_structure": "a guess, made by putting other elements into a known structure and scaling its cell"}, "values": {"filled_shells": {"Nb 4d": {"electrons_per_atom": 4.2, "centre_eV": -2.41, "lower_mark_eV": -4.2, "upper_mark_eV": -0.7}, "Cr 3d": {"electrons_per_atom": 5.1, "centre_eV": -1.59, "lower_mark_eV": -3.3, "upper_mark_eV": -0.4}, "Ru 4d": {"electrons_per_atom": 7.2, "centre_eV": -3.21, "lower_mark_eV": -4.5, "upper_mark_eV": -1.4}}, "states_at_the_fermi_level_per_eV_per_atom": 0.56, "mean_states_per_eV_per_atom_in_ranges_from_the_fermi_level": {"−1.5 to 0 eV": 1.23, "−0.3 to 0 eV": 0.72, "0 to 0.3 eV": 0.48, "0 to 1.5 eV": 0.78}, "shares_at_the_fermi_level_percent": {"Cr 3d": 47, "Nb 4d": 31, "Ru 4d": 6, "the rest": 16}, "states_at_the_fermi_level_per_eV_per_atom_of_its_element": {"Nb 4d": 0.35, "Cr 3d": 0.7, "Ru 4d": 0.26}}, "ground_state": {"method": "r²SCAN", "program": "our DFT code", "energy_above_hull_meV_per_atom": 126, "magnetic_order": "ferromagnetic"}, "notes_on_the_results": {"notes": ["Within 1.5 eV of the Fermi level the density of states, per eV and atom and averaged over about 0.1 eV, is highest (1.61) at −1.10 eV. Within 1.5 eV of the Fermi level it is lowest (0.42) at +0.30 eV."]}, "run_times": {"this_property": ["Our DFT code, r²SCAN single point with density of states (8 atoms, 352 k-points, 2,520-point k-mesh for the density of states, spin-polarised): 61 s on 16 vCPUs (AMD EPYC)."]}}